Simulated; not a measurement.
{"series": "TiHBr3* + H* → TiBr3* + H2*, on the clean faces of conductors", "what_changes": "the face", "about": "These values are gathered from the members' own records, and the series may have further members that aren't given here. A pair of members is compared in the methods that have both. The methods disagree on it if two put it in opposite orders, each by more than any stated margin, and it's otherwise too close to tell if one is within that margin. Signs are counted likewise. A percentage is null where the mean size is within the margin. Agreement between methods doesn't show that they're right.", "quantities": [{"quantity": "the reaction's energy, in eV", "methods_and_checks": ["Plane-wave PAW DFT. rev-vdW-DF2 made the structures and vibrations, from starts that learned potentials proposed, and r²SCAN+rVV10, optB88-vdW and RPBE are single points on those structures. optB88-vdW is close kin to rev-vdW-DF2, so their agreement shows little, and RPBE has no dispersion, so it binds large fragments too weakly. A star marks what is adsorbed. Each fragment is alone in its cell on a clean face, where a film that grows is crowded and rough. Energies are electronic, with no zero-point energy unless they say so. Against 9 binding energies of H, O and small molecules on Ru, Rh and Ir, derived from measurements, the mean absolute error was 0.33 eV (29% of the mean size) in rev-vdW-DF2, 0.49 (43%) in r²SCAN+rVV10, 0.33 (29%) in optB88-vdW and 0.29 (25%) in RPBE. In rev-vdW-DF2, all of them were too strong. RPBE's error is mostly that of NH₃ and two alkanes, which it binds too weakly or not at all. In rev-vdW-DF2, 7 differences between them of over 0.2 eV (0.61 on average) were 25% off, and 100% had the right sign. So rev-vdW-DF2 missed our pass mark (0.2 eV and 25%, with differences under 50% off and 85% right in sign). Trends between faces are barely tested. No measured case had a halogen, a precursor or a large ligand, or was on Mo or a compound. In all 26 whole reactions that were checked against tabulated enthalpies (of metal halides, carbonyls and RuO₄), all four methods put the way from the gaseous precursor to the film too far uphill, by a mean 1.6 to 1.9 eV a molecule (47% to 57% of the mean size). Their spread doesn't show this error, and how it's shared among the steps is unknown."], "members": [{"member": "Al₃Ti(110)", "note": "TiBr3* has a moment in r²SCAN+rVV10 that differs from rev-vdW-DF2's by over 2 μB, so that energy may include the slab's own magnetism. TiBr3* had the program's warning on its electronic state: unconfirmed state.", "rev-vdW-DF2": 0.6, "r²SCAN+rVV10": 0.56, "optB88-vdW": 0.58, "RPBE": 0.33}, {"member": "γ-TiAl(110)", "note": "TiBr3* has a moment, but r²SCAN+rVV10 would make the whole slab a magnet. So that method ran without spin, and its energy includes rev-vdW-DF2's change with spin, of -0.00 eV. TiBr3* has a moment in RPBE that differs from rev-vdW-DF2's by over 2 μB, so that energy may include the slab's own magnetism.", "rev-vdW-DF2": 1.04, "r²SCAN+rVV10": 1.2, "optB88-vdW": 1.03, "RPBE": 0.76}], "agreement": {"margin": 0.05, "all methods but RPBE": {"on_each_member's_sign": {"agree": 2, "disagree": 0}, "on_each_pair's_order": {"agree": 1, "disagree": 0}}, "all methods": {"on_each_member's_sign": {"agree": 2, "disagree": 0}, "on_each_pair's_order": {"agree": 1, "disagree": 0}}, "r²SCAN+rVV10 against rev-vdW-DF2": {"on_each_member's_sign": {"agree": 2, "disagree": 0}, "on_each_pair's_order": {"agree": 1, "disagree": 0}, "mean_difference": 0.06, "mean_absolute_difference_as_percent_of_the_mean_size": 12.2, "mean_absolute_difference_in_changes_between_members_as_percent_of_their_mean_size": 45.5}, "optB88-vdW against rev-vdW-DF2": {"on_each_member's_sign": {"agree": 2, "disagree": 0}, "on_each_pair's_order": {"agree": 1, "disagree": 0}, "mean_difference": -0.015, "mean_absolute_difference_as_percent_of_the_mean_size": 1.8, "mean_absolute_difference_in_changes_between_members_as_percent_of_their_mean_size": 2.3}, "RPBE against rev-vdW-DF2": {"on_each_member's_sign": {"agree": 2, "disagree": 0}, "on_each_pair's_order": {"agree": 1, "disagree": 0}, "mean_difference": -0.275, "mean_absolute_difference_as_percent_of_the_mean_size": 33.5, "mean_absolute_difference_in_changes_between_members_as_percent_of_their_mean_size": 2.3}}}, {"quantity": "the barrier, as the rise from the reactants to the highest of them, the top and the products, in eV", "methods_and_checks": ["Plane-wave PAW DFT. rev-vdW-DF2 made the structures and vibrations, from starts that learned potentials proposed, and r²SCAN+rVV10, optB88-vdW and RPBE are single points on those structures. optB88-vdW is close kin to rev-vdW-DF2, so their agreement shows little, and RPBE has no dispersion, so it binds large fragments too weakly. A star marks what is adsorbed. Each fragment is alone in its cell on a clean face, where a film that grows is crowded and rough. Energies are electronic, with no zero-point energy unless they say so. Against 15 barriers of small molecules on Ru, Rh, Ir and NiAl, derived from measurements (three are those of functionals that match molecular beams, one of them RPBE), the mean absolute error was 0.41 eV (46% of the mean size) in rev-vdW-DF2, 0.50 (55%) in r²SCAN+rVV10, 0.35 (39%) in optB88-vdW and 0.16 (18%) in RPBE. On average rev-vdW-DF2 put the 7 from the gas 0.56 eV (77%) too low, the 5 splittings on the surface 0.29 eV (31%) too low and the 3 recombinations 0.28 eV (22%) too high. In rev-vdW-DF2, 29 differences between them of over 0.2 eV (0.87 on average) were 58% off, and 86% had the right sign. So rev-vdW-DF2 missed our pass mark (0.2 eV and 25%, with differences under 50% off and 85% right in sign). RPBE met it. Trends between faces are barely tested. No measured case had a halogen, a precursor or a large ligand, or was on Mo or a silicide. In all 26 whole reactions that were checked against tabulated enthalpies (of metal halides, carbonyls and RuO₄), all four methods put the way from the gaseous precursor to the film too far uphill, by a mean 1.6 to 1.9 eV a molecule (47% to 57% of the mean size). Their spread doesn't show this error, and how it's shared among the steps is unknown."], "members": [{"member": "Al₃Ti(110)", "note": "TiBr3* has a moment in r²SCAN+rVV10 that differs from rev-vdW-DF2's by over 2 μB, so that energy may include the slab's own magnetism. TiBr3* had the program's warning on its electronic state: unconfirmed state. ", "rev-vdW-DF2": 0.89, "r²SCAN+rVV10": 0.91, "optB88-vdW": 0.91, "RPBE": 0.79}, {"member": "γ-TiAl(110)", "note": "TiBr3* has a moment, but r²SCAN+rVV10 would make the whole slab a magnet. So that method ran without spin, and its energy includes rev-vdW-DF2's change with spin, of -0.00 eV. TiBr3* has a moment in RPBE that differs from rev-vdW-DF2's by over 2 μB, so that energy may include the slab's own magnetism. ", "rev-vdW-DF2": 1.47, "r²SCAN+rVV10": 1.54, "optB88-vdW": 1.48, "RPBE": 1.38}], "agreement": {"margin": 0.05, "all methods but RPBE": {"on_each_member's_sign": {"agree": 2, "disagree": 0}, "on_each_pair's_order": {"agree": 1, "disagree": 0}}, "all methods": {"on_each_member's_sign": {"agree": 2, "disagree": 0}, "on_each_pair's_order": {"agree": 1, "disagree": 0}}, "r²SCAN+rVV10 against rev-vdW-DF2": {"on_each_member's_sign": {"agree": 2, "disagree": 0}, "on_each_pair's_order": {"agree": 1, "disagree": 0}, "mean_difference": 0.045, "mean_absolute_difference_as_percent_of_the_mean_size": 3.8, "mean_absolute_difference_in_changes_between_members_as_percent_of_their_mean_size": 8.6}, "optB88-vdW against rev-vdW-DF2": {"on_each_member's_sign": {"agree": 2, "disagree": 0}, "on_each_pair's_order": {"agree": 1, "disagree": 0}, "mean_difference": 0.015, "mean_absolute_difference_as_percent_of_the_mean_size": 1.3, "mean_absolute_difference_in_changes_between_members_as_percent_of_their_mean_size": 1.7}, "RPBE against rev-vdW-DF2": {"on_each_member's_sign": {"agree": 2, "disagree": 0}, "on_each_pair's_order": {"agree": 1, "disagree": 0}, "mean_difference": -0.095, "mean_absolute_difference_as_percent_of_the_mean_size": 8.1, "mean_absolute_difference_in_changes_between_members_as_percent_of_their_mean_size": 1.7}}}]}